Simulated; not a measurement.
{"formula": "C15H11NO", "space_group": "P-1", "property": "band gap under pressure", "method": {"name": "r²SCAN+rVV10, from cells of slightly less and more volume with the shape and atoms relaxed, at 0 K", "program": "dft", "known_error": "In our tests of r²SCAN on nine mostly stiff crystals without moments, the gap's dE/d ln V was on average 1.0 eV from the measured one and its dE/dP 7 meV per GPa, though a soft crystal's error per GPa can be many times that."}, "notes": ["Its molecules, chains or layers are only weakly bound to one another, so the modulus, and any slope per GPa, is rough.", "The remaining notes are on the crystal's structure and ground state.", "In a crystal of molecules, the gap in r²SCAN+rVV10 was typically 35 to 45% narrower than by G₀W₀ in our tests."], "structure": {"cell": {"a": 3.728, "b": 11.786, "c": 12.173, "alpha": 106.4, "beta": 94.36, "gamma": 92.33}, "sites": [["C", "2i", 0.0279, 0.175, 0.2979], ["C", "2i", 0.029, 0.7063, 0.6883], ["C", "2i", 0.0524, 0.9079, 0.8089], ["C", "2i", 0.17, 0.6691, 0.7811], ["C", "2i", 0.1935, 0.8714, 0.9014], ["C", "2i", 0.2323, 0.3912, 0.8668], ["C", "2i", 0.2324, 0.5439, 0.7676], ["C", "2i", 0.2539, 0.7531, 0.888], ["C", "2i", 0.3529, 0.4694, 0.672], ["C", "2i", 0.3684, 0.3116, 0.7667], ["C", "2i", 0.3804, 0.8431, 0.4251], ["C", "2i", 0.4242, 0.351, 0.6693], ["C", "2i", 0.4379, 0.1959, 0.7668], ["C", "2i", 0.4463, 0.7292, 0.4264], ["C", "2i", 0.4391, 0.8813, 0.3284], ["H", "2i", 0.0444, 0.3586, 0.3943], ["H", "2i", 0.0028, 1.0003, 0.82], ["H", "2i", 0.0605, 0.5571, 0.9298], ["H", "2i", 0.1414, 0.1483, 0.3707], ["H", "2i", 0.258, 0.9355, 0.9849], ["H", "2i", 0.2784, 0.9036, 0.4993], ["H", "2i", 0.3735, 0.7258, 0.9596], ["H", "2i", 0.3916, 0.1695, 0.8432], ["H", "2i", 0.4101, 0.5025, 0.6003], ["H", "2i", 0.3978, 0.7003, 0.5013], ["H", "2i", 0.387, 0.971, 0.3283], ["O", "2i", 0.1675, 0.3622, 0.9542], ["N", "2i", 0.1727, 0.503, 0.86]], "relaxed_in": "r²SCAN+rVV10", "starting_structure": "a measured one from the Crystallography Open Database"}, "values": {"gap_slope_with_pressure_meV_per_GPa": -89.4, "gap_slope_with_log_volume_eV": 1.12, "least_direct_gap_slope_with_log_volume_eV": 1.12, "hydrostatic_bulk_modulus_GPa": 12.5}, "ground_state": {"method": "r²SCAN+rVV10", "program": "dft", "energy_above_hull_meV_per_atom": 154, "band_gap_eV": 2.7, "magnetic_order": "none"}, "notes_on_the_results": {"notes": ["With 2% less and more volume (steps of 0.02 in ln V), and the shape and atoms relaxed, the pressure changes by +0.27 and −0.23 GPa, which is a bulk modulus of 12.5 GPa. Each 1% of volume changes a by 0.47%, b by 0.27% and c by 0.25%, and the angles too.", "The r²SCAN+rVV10 gap changes by −22 meV when squeezed and by +22 meV when stretched, so dE/d ln V is 1.12 eV and dE/dP is −89.4 meV per GPa.", "The least direct gap changes by −23 meV when squeezed and by +22 meV when stretched, so its dE/d ln V is 1.12 eV and its dE/dP is −89.2 meV per GPa.", "The remaining notes are on the crystal's structure and ground state.", "Its volume ends 7% smaller than in the measured structure from which it began. The calculation leaves out thermal and zero-point expansion."]}, "run_times": {"this_property": ["r²SCAN+rVV10 relaxation in a fixed cell, 11 runs (56 atoms, 90 k-points): from 45 s (2 steps) to 2.4 min (8 steps) on 16 vCPUs (Intel Xeon), summing to 15 min.", "r²SCAN+rVV10 single point with band energies, 3 runs (56 atoms, 20 k-points, bands at 33 k-points): 10 to 21 s each on 16 vCPUs (Intel Xeon), summing to 49 s.", "Together these used 4.1 vCPU-hours."]}}